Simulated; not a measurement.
{"formula": "C3H5LiO4", "space_group": "P2_1/c", "property": "refractive index and optical absorption", "method": {"name": "r²SCAN+rVV10 by independent particles, moved to HSE06's gap, without excitons, local fields, phonons or spin–orbit coupling", "program": "dft", "known_error": "In our tests on 54 crystals with direct gaps over 1.2 eV, it missed the refractive index measured below the gap by 3% on average, while Abbe numbers were about a quarter too high, and absorption near the edge was often only half the measured."}, "notes": ["Local fields would lower the index and the absorption most for light polarised perpendicular to its layers. In our tests on four layered semiconductors, that index less the one within the layers was 0.2 to 0.6 too high, so a large birefringence may be half the real one, and a small one many times too small or of the wrong sign.", "The onsets share the error of HSE06's gap. In our tests on 19 crystals other than halides to which it gave over 6 eV, HSE06 missed the measured gap, mostly an edge of absorption, by 0.65 eV on average, and was usually too narrow.", "Coordinates of k are in the reciprocal axes of the conventional cell.", "The remaining notes are on the crystal's structure and ground state.", "The gap in r²SCAN+rVV10 is typically 20 to 30% too narrow, by our tests."], "values": {"refractive_index_at_long_wavelengths": 1.52, "electronic_permittivity": 2.32, "refractive_index_at_589_nm": 1.54, "refractive_index_at_589_nm_by_polarisation": {"at 33° from c": 1.49, "along b": 1.55, "at 49° from a": 1.57}, "birefringence_at_long_wavelengths": 0.073, "birefringence_at_589_nm": 0.075, "abbe_number": 67, "onset_of_direct_absorption_at_1_per_μm_eV": 6.95, "onset_above_band_gap_eV": 0.11, "onset_of_direct_absorption_at_10_per_μm_eV": 7.1, "direct_absorption_at_589_nm_per_μm": 0, "efficiency_of_an_ideal_solar_cell_0.5_μm_thick_by_direct_absorption_percent": 0.0}, "structure": {"cell": {"a": 4.982, "b": 11.395, "c": 8.69, "beta": 106.86}, "sites": [["Li", "4e", 0.1816, 0.1004, 0.2222], ["H", "4e", 0.2181, 0.61, 0.644], ["H", "4e", 0.2963, 0.0921, 0.7637], ["H", "4e", 0.3052, 0.6956, 0.232], ["H", "4e", 0.3383, 0.0241, 0.5885], ["H", "4e", 0.4475, 0.7105, 0.9757], ["C", "4e", 0.1176, 0.2366, 0.4913], ["C", "4e", 0.4238, 0.0909, 0.6797], ["C", "4e", 0.4113, 0.211, 0.6006], ["O", "4e", -0.0104, 0.175, 0.0215], ["O", "4e", 0.0205, 0.1673, 0.3757], ["O", "4e", 0.294, 0.5599, 0.7397], ["O", "4e", 0.5111, 0.6992, 0.2825]], "relaxed_in": "r²SCAN+rVV10", "starting_structure": "a measured one from the Crystallography Open Database"}, "ground_state": {"method": "r²SCAN+rVV10", "program": "dft", "energy_above_hull_meV_per_atom": 155, "magnetic_order": "none"}, "notes_on_the_results": {"notes": ["Every transition is moved up by 1.34 eV, which makes the least direct gap 6.89 eV, as in HSE06. The band gap in HSE06 is 6.85 eV, and without phonons nothing is absorbed between the two.", "The transition across r²SCAN+rVV10's least direct gap, at a point near k = (0.5, 0.35, 0), is weak: its Kane energy 2|p|²/m is 0.01 eV, as a mean over polarisations. Several states lie at each end, and the Kane energy is summed over those at one end. The first transition at that point whose mean Kane energy is 1 eV or more lies 1.15 eV higher.", "Some polarisation reaches 1 per μm at 6.92 eV, and at 7.04 eV all of them do, a spread of 0.13 eV. The first polarisation lies along b and the last at 33° from c, 90° apart.", "Up to 14 eV, the mean ε₂, smoothed, has peaks of 0.37 at 7.2 eV, 2.3 at 8.3 eV, 1.4 at 10.2 eV and 2.1 at 11.0 eV."]}, "run_times": {"this_property": ["HSE06 single point with band energies (52 atoms, 12 k-points, bands at 7 k-points): 38 s on 16 vCPUs (AMD EPYC).", "r²SCAN+rVV10 single point with independent-particle optics, 2 runs (52 atoms, 40 k-points): 27 s (1 k-point for the optics, 88 empty bands) and 4.1 min (126 empty bands) on 16 vCPUs (AMD EPYC).", "Together these used 83 vCPU-minutes."]}}